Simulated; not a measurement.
{"formula": "YAuOTe", "space_group": "Cmme", "property": "refractive index and optical absorption", "method": {"name": "r²SCAN by independent particles, moved to HSE06's gap, without excitons, local fields, phonons or spin–orbit coupling", "program": "dft", "known_error": "In our tests on 54 crystals with direct gaps over 1.2 eV, it missed the refractive index measured below the gap by 3% on average, while Abbe numbers were about a quarter too high, and absorption near the edge was often only half the measured."}, "notes": ["If p, d or f levels of Au and Te form a band edge, spin–orbit coupling mixes them, which can brighten a weak or forbidden transition, though not one that parity forbids, and can shrink the spread between polarisations.", "Coordinates of k are in the reciprocal axes of the conventional cell.", "The remaining notes are on the crystal's structure and ground state.", "With spin–orbit coupling a gap in r²SCAN is usually too narrow, so it needn't be nearer the real one than the gap without."], "caution": "Some of these results are doubtful; see the notes after them.", "values": {"refractive_index_at_long_wavelengths": 3.11, "electronic_permittivity": 9.68, "refractive_index_at_589_nm": 3.56, "refractive_index_at_589_nm_by_polarisation": {"along a": 3.87, "along b": 3.49, "along c": 3.43}, "birefringence_at_long_wavelengths": 0.146, "birefringence_at_589_nm": 0.435, "abbe_number": null, "onset_of_direct_absorption_at_1_per_μm_eV": 1.69, "onset_above_band_gap_eV": 0.79, "onset_of_direct_absorption_at_10_per_μm_eV": 2.19, "direct_absorption_at_589_nm_per_μm": 8.5, "efficiency_of_an_ideal_solar_cell_0.5_μm_thick_by_direct_absorption_percent": 14.5}, "structure": {"cell": {"a": 5.683, "b": 5.715, "c": 10.326}, "sites": [["Y", "4g", 0, 0.25, 0.3975], ["Au", "4e", 0.25, 0.25, 0], ["O", "4b", 0.25, 0, 0.5], ["Te", "4g", 0, 0.25, 0.779]], "relaxed_in": "r²SCAN", "starting_structure": "a calculated one from the Open Quantum Materials Database"}, "ground_state": {"method": "r²SCAN", "program": "dft", "energy_above_hull_meV_per_atom": 80, "magnetic_order": "none"}, "notes_on_the_results": {"notes": ["Every transition is moved up by 0.43 eV, which makes the least direct gap 1.25 eV, as in HSE06. The band gap in HSE06 is 0.90 eV, and without phonons nothing is absorbed between the two.", "The transition across r²SCAN's least direct gap, at a point near k = (0.84, 0, 0), is weak: its Kane energy 2|p|²/m is 0.06 eV, as a mean over polarisations (0.00 along a, 0.00 along b and 0.17 along c). The first transition at that point whose mean Kane energy is 1 eV or more lies 0.75 eV higher.", "Direct absorption that is under 1 per μm, but can still matter in a thick piece, begins at the least direct gap of 1.25 eV.", "Some polarisation reaches 1 per μm at 1.43 eV, and at 2.15 eV all of them do, a spread of 0.73 eV. By axis, it is first reached at 2.15 eV along a, 1.68 eV along b and 1.43 eV along c. In between, the strongest absorption falls back to 1.0 per μm, at 1.62 eV.", "Up to 8 eV, the mean ε₂, smoothed by 0.1 eV, has peaks of 9.9 at 2.9 eV and 17 at 4.2 eV.", "Light of 589 nm lies above the direct gap, so the index there is the real part of a complex one, which we haven't tested and which can change fast with the wavelength. The mean index rises by 0.1236 from 656 to 486 nm, for an Abbe number of 20.8, which doesn't count, since the crystal absorbs at or near those wavelengths.", "Sunlight (AM1.5G) offers 52.1 mA/cm² above the band gap of 0.90 eV, of which a film 500 nm thick on a mirror, with no reflection at its front, absorbs 26.5 by direct transitions. With only the radiative loss of a perfect absorber with that gap, a film's efficiency would be 14.5%. With so indirect a gap a real film also absorbs with a phonon's help, as silicon does, and could be far more efficient.", "Spin–orbit coupling, which is left out, narrows the least direct gap by 0.21 eV, and may move the onsets by as much. The absorption at 589 nm could then be much stronger.", "The onsets share the error of HSE06's gap. In our tests on 27 semiconductors to which it gave under 1 eV, HSE06 missed the measured gap by 0.2 eV on average.", "The remaining notes are on the crystal's structure and ground state.", "Without spin–orbit coupling, a narrow gap in r²SCAN of a compound of Sb, Te, Hg or Tl can be too wide as well as too narrow."]}, "run_times": {"this_property": ["HSE06 single point with band energies (8 atoms, 147 k-points, bands at 5 k-points): 25 s on 16 vCPUs (AMD EPYC).", "r²SCAN single point with independent-particle optics (8 atoms, 216 k-points, 108-point k-mesh for the optics, 95 bands, k·p interpolation between the k-points): 67 s on 4 vCPUs (AMD EPYC).", "r²SCAN single point with independent-particle optics (8 atoms, 216 k-points, 1 k-point for the optics, 22 empty bands): 17 s on 4 vCPUs (AMD EPYC).", "Together these used 12 vCPU-minutes."]}}